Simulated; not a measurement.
{"formula": "GdF3", "space_group": "Pnma", "property": "effective masses", "method": {"name": "r²SCAN without spin–orbit coupling or phonons, as the bare bands' conductivity masses, averaged over each edge's carriers at 300 K", "program": "The DFT code and BoltzTraP2 26.3.1", "known_error": "We have no test on magnets or on bands as narrow as its electrons' and holes', whose masses depend strongly on the functional, and whose real carriers often hop as small polarons."}, "notes": ["A carrier's mass is the harmonic mean over directions.", "The distance to the next band is the least at one k-point, among the states within 0.1 eV of the edge.", "A density-of-states mass is that of one band with both spins which would hold as many carriers.", "Spin–orbit coupling on its heavy atoms can change the masses markedly.", "The moments are held in their order, which a real crystal may have lost at 300 K. Another order, even of nearly the same energy, can halve or double a heavy mass.", "Values are capped at 50 mₑ. A heavier mass is only rough, and the interpolation's noise can make it far too light.", "Coordinates of k are in the reciprocal axes of the conventional cell.", "The remaining notes are on the crystal's structure and ground state.", "The gap of a halide in r²SCAN is typically 25 to 35% too narrow, by our tests.", "r²SCAN can choose the wrong magnetic order, or give one to a crystal that really has none."], "caution": "Some of these results are doubtful; see the notes after them.", "structure": {"cell": {"a": 6.561, "b": 6.982, "c": 4.387}, "sites": [["Gd", "4c", 0.1314, 0.25, 0.0647], ["F", "4c", 0.4798, 0.25, 0.9199], ["F", "8d", 0.1653, 0.564, 0.8878]], "relaxed_in": "r²SCAN", "starting_structure": "a calculated one from the Open Quantum Materials Database"}, "values": {"electron_mass_mₑ": "over 50", "electron_masses_by_direction_mₑ": {"along a": "over 50", "along b": "over 50", "along c": "over 50"}, "electron_density_of_states_mass_mₑ": 47, "effective_density_of_conduction_states_at_300_K_per_cm3": 8e+21, "conduction_bottom_at": "near k = (0.08, 0, 0.27)", "distance_to_the_next_conduction_band_of_its_spin_eV": 0.0, "distance_to_the_conduction_bottom_of_the_other_spin_eV": 2.06, "hole_mass_mₑ": 15, "hole_masses_by_direction_mₑ": {"along c": 12, "along a": 18, "along b": 19}, "hole_density_of_states_mass_mₑ": 14, "effective_density_of_valence_states_at_300_K_per_cm3": 1.3e+21, "valence_top_at": "Γ", "distance_to_the_next_valence_band_of_its_spin_eV": 0.0, "distance_to_the_valence_top_of_the_other_spin_eV": 0.16}, "ground_state": {"method": "r²SCAN", "program": "dft", "energy_above_hull_meV_per_atom": 0, "magnetic_order": "ferromagnetic", "kind_of_order_is_decided_in_this_method": false}, "notes_on_the_results": {"notes": ["Electrons, whose edge lies at a point near k = (0.08, 0, 0.27): 69 mₑ along a, 200 along b and 320 along c, with a harmonic mean of 130. Their density-of-states mass, that of one band with both spins which would hold as many carriers as all their valleys do, is 46.6 mₑ. Two bands of one spin meet at the edge. The other spin's edge lies about 2.06 eV higher.", "HSE06 puts the conduction bottom at Γ, so the electrons' masses may differ from these.", "The conduction bottom is probably gadolinium's empty 4f level, as it chiefly was in 161 of the 162 similar crystals with such heavy electrons whose edges we analysed. The electrons' masses then depend strongly on where that level falls, and in one repeat a second code's was nearly three times as heavy.", "A check of the slopes at some points suggests that the interpolation makes the holes about 8% too heavy.", "The remaining notes are on the crystal's structure and ground state.", "The magnetic order is undecided, since the lowest states are too close to rank with confidence.", "The gap depends on the order: in r²SCAN and on the same k-points, another state, with opposed spins and no net moment, has a gap that is 0.13 eV wider."]}, "run_times": {"this_property": ["r²SCAN single point with band energies, 6 runs (16 atoms, 180 k-points, spin-polarised): from 12 s (bands at 1 k-point) to 39 s (bands at 320 k-points) on 16 vCPUs (AMD EPYC), summing to 2.4 min.", "BoltzTraP2, band interpolation and Boltzmann transport (16 atoms, 52 bands, 381 irreducible k-points): 19 s on 4 vCPUs (Intel Xeon).", "Together these used 40 vCPU-minutes."]}}